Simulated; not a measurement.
{"formula": "PtHg2", "space_group": "P4/mmm", "property": "sound speeds, the Debye temperature, and rough estimates of the thermal conductivity", "method": {"name": "Christoffel's equation for sound, starting from the crystal as relaxed in AM05", "program": "VASP 6.6.1", "run_in": "AM05", "by_quantity": ["Debye temperature, longitudinal speed of sound, transverse speed of sound: AM05, from the elastic constants"], "in_general": "The elastic constants, from strained cells in the ground state's own method, give the speeds and the Debye temperature. Cahill's model gives the conductivity of a glass, and Slack's formula a rough one for the crystal, with no scattering calculated and the anharmonicity guessed from Poisson's ratio. In our test on 51 measured crystals, with r²SCAN's elastic constants, Slack's was typically off by a factor of 2.6, either way. The ground state's own program gives the stresses. Our own scripts fit the elastic constants to them, and apply the published formulas."}, "values": {"longitudinal_sound_speed_of_a_polycrystal_in_km/s": 3.12, "shear_sound_speed_of_a_polycrystal_in_km/s": 1.44, "Debye_mean_of_the_sound_speeds_in_km/s": 1.59, "highest_sound_speed_in_any_direction_in_km/s": 3.81, "lowest_sound_speed_in_any_direction_in_km/s": 0.79, "acoustic_impedance_of_a_polycrystal_in_MRayl": 47.1, "Debye_temperature_from_the_elastic_constants_in_K": 169, "least_lattice_thermal_conductivity_at_300_K_by_Cahill's_model_in_W/(m_K)": 0.41, "lattice_thermal_conductivity_at_300_K_by_Slack's_formula_in_W/(m_K)": null}, "structure": {"cell": {"a": 4.734, "c": 2.922}, "sites": [["Pt", "1a", 0, 0, 0], ["Hg", "2e", 0, 0.5, 0.5]], "relaxed_in": "AM05", "starting_structure": "a measured one from the Crystallography Open Database"}, "notes_on_the_results": {"notes": ["Sound, from the elastic constants by VASP's AM05: in a polycrystal 3.12 km/s lengthwise and 1.44 in shear, from a bulk modulus of 105 GPa, a shear modulus of 31.5 GPa and a density of 15.12 g/cm³. Its acoustic impedance is 47.1 MRayl.", "The three waves' speeds in km/s are 3.31, 1.51 and 0.79 along a; 3.81, 1.51 and 1.51 along c. Over all directions they range from 0.79 to 3.81.", "Debye temperature: 169 K, from a mean speed of 1.59 km/s, which is over the single crystal's directions and weights the slowest waves most.", "Cahill's model gives 0.41 W/(m K) at 300 K for the conductivity that its lattice would have as a glass, which is roughly the least that it could have.", "In AM05 it is a metal, whose electrons carry and scatter heat, so Slack's estimate is left out."]}, "run_times": {"this_calculation": ["The learned potential PET-OMat, finite-difference Hessian to precondition DFT's relaxation, 4 runs (3 atoms): 1 s each on 4 vCPUs (Intel Xeon), summing to 4 s.", "VASP, AM05 relaxation in a fixed cell for the elastic constants, 4 runs (3 atoms, 6,400 k-points, 1 step): 3.3 to 8.7 min each on 16 vCPUs, summing to 27 min.", "Together these used 7.1 vCPU-hours."]}}